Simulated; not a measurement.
{"property": "capture of carriers at a defect's level", "host": "zircon, ZrSiO₄", "formula": "ZrSiO4", "space_group": "I4_1/amd", "defect": "P on a site of Si", "symbol": "P_Si", "level": "(-2/-3)", "method": "Every value is calculated by DFT, and not measured, in our plane-wave PAW DFT code. Each is under its method's name: the screened hybrid HSE06; DD-r²SCAN, which is r²SCAN with a share of 1/ε∞ = 0.257 of unscreened exact exchange; the middle-range hybrid HISS; or plain r²SCAN, whose gap is too narrow. The cell has 180 sites, on r²SCAN's lattice, with one mean-value k-point and smooth cutoffs centred on 510 eV (HSE06 and HISS) and 540 eV (DD-r²SCAN and r²SCAN). Each charge's start came from a search of many sites, shapes and spins in r²SCAN and HSE06, on an earlier build. HSE06 relaxed those starts. To find two states that a downhill path joins, one charge's structure is then given the other charge and relaxed. Each method relaxed both states at those spins, and followed each along the line through the minima, with closed shells kept unpolarised. Lower electronic states were searched for at both minima's structures, and not at the other points. The points take a looser SCF tolerance than the default, which moved a test's energy by under 0.2 meV. Where the carrier leaves its orbital on the defect, the difference of the two curves is extended as a straight line. Levels have Kumagai and Oba's correction (Phys. Rev. B 89, 195205), and count from that method's own band edges. The ions beyond the cell are added, as a second vibration that a point charge displaces, to the relaxation energies, Huang–Rhys factors, light, barriers and cross-sections. Cross-sections follow Alkauskas, Yan and Van de Walle (Phys. Rev. B 90, 075202), on each method's anharmonic curves. All take HSE06's electron–phonon coupling with the bands within 26 meV of the edge, uncorrected for the cell's charge, and a point charge's Sommerfeld factor at HSE06's harmonic mean mass. That analysis is by our own code. There is no spin–orbit coupling, dispersion term, vibrational entropy or narrowing of the gap by vibrations.", "lab_check": {"result": "This kind missed most of the marks that were set before it was compared with measurements. Only its levels passed. The figures are HSE06's, mostly for Si, Ge and GaN, and no gate oxide or silicon nitride was checked.", "levels": "Passed in HSE06 and DD-r²SCAN, and missed in the other two. 55 of 57 were found, and missed by 0.13 eV on average (10% of the gap), and by up to 0.67. DD-r²SCAN's missed by 0.13, HISS's by 0.18 and r²SCAN's by 0.28. Differences within a host missed by 0.14 eV, which is 90% of their mean size, though those over 0.2 eV had the right sign in 93% of pairs. The only three in oxides (Ga₂O₃ and ZnO) were all about 0.4 eV too shallow (34 to 71% of their depth). HSE06's gaps of GaN and AlN are 8% too narrow, and the other hybrids' 5 to 16% too wide. Oxides' gaps may be further off.", "relaxation_energies": "Missed. 20 were too large by 0.17 eV on average (53% of the measured mean), as an offset and not a factor, and the other hybrids' were larger still. In GaN about 0.07 eV of that comes from how the measured ones are defined. Changes within a host were good to 28%, and those over 0.1 eV had the right sign in 96% of pairs. Ten phonon energies were 37% too low, largely as they leave out the ions beyond the cell.", "light": "Missed. All 16 energies were too low, by 0.45 eV on average (17%; DD-r²SCAN's missed by 12% and HISS's by 11%) and by up to 1.3 in ZnO, though changes over 0.2 eV within a host all had the right sign. Ten widths in GaN were within 11% on average, but their order was unreliable.", "cross_sections": "Missed badly. 30 of 44 got a value. The 16 that release under three times their relaxation energy were off by a median factor of 10, and by up to 10⁵. The other 14 were off by a median factor of about 6,000, and by up to 10¹⁰ or more, nearly all too low, as were all 7 at attractive centres.", "barriers": "Missed. The cross-sections' own had a value for only 11, which missed by 0.02 eV on average, or as much as their size. Of the 16 classical barriers on the curves, 8 were under 0.1 eV, and the rest were 0.12 to 2.3 eV. So a high barrier or a small cross-section here doesn't show that the real capture is slow."}, "known_error": "A random sample, of 69 levels of 25 defects, was repeated in HSE06 in a cell about twice as large, at one k-point. In gaps over 2 eV the levels moved by 0.3% of the gap on average, the relaxation energies by 1.5% of their mean and the barriers by 5% of theirs. In narrower gaps those were 1.3%, 7% and 27%, the last mostly in a few cases. Cross-sections typically moved under twofold, but at worst by over 10⁵ (in Ge). By the later, fuller set of those repeats, about one in nine distances between the minima, and one in seven Huang–Rhys factors, moved by 10% or more. Searching 26 crossings in all coordinates changed their barriers by about 20% of their mean, and lowered 5 by over 0.1 eV. In a small cell, VASP's HSE06 repeated 172 sums of the two relaxation energies to 0.3% of their mean in the wider gaps, and to 0.5% in the narrower. In one more it ended in another electronic state, and was 55% higher. A barrier that rests on an extended curve is rough. Searching 61 defects again, with three times the random moves, found a lower state at 7 of their 183 stable charges (4%).", "definitions": "Q is the mass-weighted distance along the straight line from the higher charge's minimum (x = 0) to the lower's (x = 1). A charge's relaxation energy is its energy at the other's structure above its own minimum. Its phonon energy is from the cell's curvature along Q about that minimum, and its Huang–Rhys factor counts the phonons in its relaxation. A barrier on the curves is the least classical energy at which the two states meet, with the carrier at its band's edge. Tunnelling or a crossing off the line can make a real activation energy far lower, and a repulsive centre's field adds to it. Marcus's is (released − λ)²/4λ, for the mean relaxation energy λ, where the two are within twofold. A capture is inverted if it releases more than the final charge's relaxation energy. Light's energies are vertical ones, between the level and that band's edge. They're given where they lie in the gap and both charges keep the carrier on the defect, and don't show that it glows. A width is at half height, for a Gaussian. It takes one vibration along the line for all those in the cell, and so is narrower than they would give wherever soft and stiff ones both take part. A cross-section is for direct capture by many phonons alone, into one final structure, and is the coefficient over √(3kT/m), with the density-of-states mass. It leaves out capture through excited or hydrogen-like states, other vibrations, Auger capture and light, so a real one can be far larger. The carrier is taken to be in its band, though many oxides trap holes by themselves. A host's atom between the sites, with an empty site beside it, has sometimes just swung aside by about 1 Å, with its bonds whole. A small v is a vacancy.", "notes_with_values_in_HSE06_unless_they_name_another_method": ["Some of these results are doubtful; see the notes after them."], "band_gap_eV": {"HSE06": 6.46, "DD-r²SCAN": 7.68, "HISS": 7.42, "r²SCAN": 5.24}, "level_above_valence_band_eV": {"HSE06": 6.15, "DD-r²SCAN": 7.01, "HISS": 6.99, "r²SCAN": 5.34}, "distance_between_the_minima_u½Å": {"HSE06": 2.52, "DD-r²SCAN": 2.65, "HISS": 2.68, "r²SCAN": 2.5}, "longest_move_of_an_atom_Å": {"HSE06": 0.35, "DD-r²SCAN": 0.39, "HISS": 0.4, "r²SCAN": 0.34}, "part_of_each_relaxation_energy_from_ions_beyond_the_cell_eV": 0.29, "states": [{"charge": -2, "net_spin_μB": 1, "structure_in_HSE06": "One P lies 0.95 Å from a 4-fold site of Si, with 3 O at 1.65 to 1.83 Å and 1 Si at 2.46 Å.", "relaxation_energy_eV": {"HSE06": 1.24, "DD-r²SCAN": 1.33, "HISS": 1.4, "r²SCAN": 1.1}, "phonon_energy_meV": {"HSE06": 39, "DD-r²SCAN": 40, "HISS": 42, "r²SCAN": 35}, "Huang_Rhys_factor": {"HSE06": 28.0, "DD-r²SCAN": 29.0, "HISS": 30.0, "r²SCAN": 26.0}}, {"charge": -3, "net_spin_μB": 0, "structure_in_HSE06": "One P lies 0.96 Å from a 4-fold site of Si, with 2 O at 1.65 to 1.70 Å and 1 Si at 2.42 Å.", "relaxation_is_a_rough_one_from_an_extended_curve_in": "r²SCAN", "relaxation_energy_eV": {"HSE06": 1.12, "DD-r²SCAN": 1.25, "HISS": 1.35, "r²SCAN": 0.92}, "phonon_energy_meV": {"HSE06": 36, "DD-r²SCAN": 36, "HISS": 37, "r²SCAN": 33}, "Huang_Rhys_factor": {"HSE06": 26.0, "DD-r²SCAN": 30.0, "HISS": 31.0, "r²SCAN": 22.0}}], "electron_capture": {"reaction": "P_Si(-2) + e⁻ → P_Si(-3)", "centre": "repulsive", "energy_released_eV": {"HSE06": 0.31, "DD-r²SCAN": 0.67, "HISS": 0.43, "r²SCAN": -0.11}, "barrier_on_the_curves_eV": {"DD-r²SCAN": 0.09}, "Marcus's_barrier_eV": {"HSE06": 0.16, "DD-r²SCAN": 0.07, "HISS": 0.16, "r²SCAN": 0.31}, "absorbed_light_that_frees_the_carrier_eV": {"HSE06": 1.55, "DD-r²SCAN": 2.01, "HISS": 1.83, "r²SCAN": 1.0}, "doubts_on_the_cross_section": "A point charge overstates the repulsion of so heavy or weakly screened a carrier.", "direct_multiphonon_cross_section_at_300_K_cm²": {"HSE06": "under 1e-24", "DD-r²SCAN": 2.1e-23, "HISS": "under 1e-24", "r²SCAN": "under 1e-24"}, "in_HSE06": {"coupling_eV_per_u½Å": 0.017, "coupling_taken_at": "P_Si(-3)", "Sommerfeld_factor_at_300_K": 4.7e-08}}, "hole_capture": {"reaction": "P_Si(-3) + h⁺ → P_Si(-2)", "centre": "attractive", "energy_released_eV": {"HSE06": 6.15, "DD-r²SCAN": 7.01, "HISS": 6.99, "r²SCAN": 5.34}, "barrier_on_the_curves_eV": {"HSE06": "over 2.5", "DD-r²SCAN": "over 2.5", "HISS": "over 2.5", "r²SCAN": "over 2.5"}, "Marcus's_barrier_eV": {"HSE06": "over 2.5", "DD-r²SCAN": "over 2.5", "HISS": "over 2.5", "r²SCAN": "over 2.5"}, "emitted_light_eV": {"HSE06": 4.91, "DD-r²SCAN": 5.67, "HISS": 5.59, "r²SCAN": 4.24}, "its_width_at_0_K_eV": {"HSE06": 0.56, "DD-r²SCAN": 0.57, "HISS": 0.58, "r²SCAN": 0.54}, "doubts_on_the_cross_section": "In HSE06 the capture releases over three times its relaxation energy, where one vibration gives far too little, and other routes usually take over. An attractive centre often captures much faster through its hydrogen-like states.", "direct_multiphonon_cross_section_at_300_K_cm²": {"HSE06": "under 1e-24", "DD-r²SCAN": "under 1e-24", "HISS": "under 1e-24", "r²SCAN": "under 1e-24"}, "in_HSE06": {"coupling_eV_per_u½Å": 0.033, "coupling_taken_at": "P_Si(-3)", "Sommerfeld_factor_at_300_K": 59.0}}, "agreement_between_methods": {"the_level_lies": {"in the gap's upper half": "HSE06, DD-r²SCAN and HISS", "outside the gap": "r²SCAN"}, "the_lower_barrier_on_the_curves_is": {"the electron's": "HSE06, DD-r²SCAN, HISS and r²SCAN"}, "the_electron's_capture_is": {"not inverted": "HSE06, DD-r²SCAN, HISS and r²SCAN"}, "the_hole's_capture_is": {"inverted": "HSE06, DD-r²SCAN, HISS and r²SCAN"}, "range_of_λ_among_the_hybrids_as_percent_of_its_mean": 15}, "atoms_in_HSE06": {"orbital_that_takes_the_carrier": "By Löwdin's projections at x = 0.5 and one k-point, which can make like atoms differ, it has 50% on P1 (mostly p), 7% on O3 (mostly p) and 6% on Zr2 (mostly d), and 1% on the half of the atoms that is furthest from the defect.", "bonds_and_near_distances_that_change_most_Å_from_-2_to_-3": ["O3–P1 1.830 → 2.252", "Zr3–O3 2.035 → 1.916", "Zr1–O3 2.084 → 1.991", "Zr1–O7 2.278 → 2.347", "Zr3–O8 2.193 → 2.253", "O1–P1 1.645 → 1.702"], "columns": "atom | place at x = 0, in Å from the defect's middle | move to x = 1, in Å | moments at x = 0 and 1, in μB | Bader charges likewise", "nearest_atoms": ["P1 | 0.00 0.00 0.00 | 0.00 0.04 -0.13 | 0.45 0.00 | 1.65 1.06", "O1 | 1.26 -0.72 0.77 | -0.01 0.06 0.02 | 0.03 0.00 | -1.47 -1.44", "O2 | 0.53 0.43 -1.51 | 0.13 0.08 -0.05 | 0.10 0.00 | -1.44 -1.46", "O3 | -1.12 -0.98 1.07 | -0.11 -0.30 0.16 | 0.12 0.00 | -1.32 -1.22", "Si1 | 0.09 2.19 1.11 | 0.02 -0.04 -0.05 | 0.04 0.00 | 3.21 3.15", "O4 | 0.13 -2.15 -1.57 | 0.09 -0.01 -0.03 | 0.02 0.00 | -1.23 -1.22", "O5 | 0.11 1.19 2.44 | -0.05 -0.01 -0.01 | 0.01 0.00 | -1.50 -1.50", "Zr1 | 0.07 -0.93 2.78 | -0.05 -0.02 -0.04 | 0.02 0.00 | 2.78 2.76", "Zr2 | 0.16 2.46 -1.87 | 0.03 0.02 -0.01 | 0.04 0.00 | 2.77 2.75", "Zr3 | -3.14 -0.90 1.26 | 0.04 -0.01 0.04 | 0.02 0.00 | 2.78 2.75", "Zr4 | 3.35 -0.88 1.19 | -0.06 0.01 0.00 | 0.02 0.00 | 2.79 2.77", "O6 | -2.00 -0.90 3.26 | 0.00 0.13 0.11 | 0.01 0.00 | -1.54 -1.56", "O7 | 0.12 0.31 4.69 | 0.03 0.02 0.01 | 0.00 0.00 | -1.54 -1.54", "O8 | -5.28 -0.90 0.79 | -0.02 -0.02 0.01 | 0.00 0.00 | -1.54 -1.55"]}, "curves_in_HSE06": {"columns": "x | Q in u½Å | the cell's energy in eV above its own minimum, of P_Si(-2) | of P_Si(-3). Brackets mark a point that the curve leaves out, as one charge's electrons are changing their state there or before it, and a dash one that wasn't obtained.", "points": ["-1.30 | -3.29 | 2.998 | –", "-1.02 | -2.58 | 1.395 | –", "-0.69 | -1.73 | 0.614 | (1.600)", "-0.36 | -0.92 | 0.165 | (1.264)", "0.00 | 0.00 | 0.000 | 0.832", "0.25 | 0.63 | 0.067 | 0.511", "0.50 | 1.26 | 0.257 | 0.240", "0.75 | 1.89 | 0.555 | 0.062", "1.00 | 2.52 | 0.952 | 0.000", "1.38 | 3.47 | 1.724 | 0.143", "1.78 | 4.48 | 2.750 | 0.592", "2.20 | 5.55 | 4.083 | 1.388", "2.66 | 6.72 | 5.794 | 2.593"]}, "host_crystal": {"primitive_cell_Å": ["3.3114 3.3114 2.9940", "-3.3114 -3.3114 2.9940", "3.3114 -3.3114 -2.9940"], "supercell_matrix": [[-3, -2, -2], [2, 0, -1], [0, -1, 2]], "nearest_image_Å": 13.8, "means_over_directions_in_r²SCAN": {"optical_permittivity": 3.89, "static_permittivity": 12.4, "mean_longitudinal_optical_phonon_meV": 97}, "masses_of_one_band_and_valley_in_HSE06": {"electron": {"density_of_states": 4.3, "harmonic_mean": 3.1}, "hole": {"density_of_states": 3.8, "harmonic_mean": 2.2}}}, "notes_on_the_results": {"notes_with_values_in_HSE06_unless_they_name_another_method": ["P_Si(-2) is never the lowest charge (a negative U), by at least 0.81 eV: -1 and -3 are equal at 6.23 eV from the valence band's edge.", "This P_Si(-3) lies 0.74 eV above the lowest that was found at that charge, and so is metastable. The level between the two charges' lowest states is at 5.42 eV from the valence band's edge.", "At the other charge's structure P_Si(-3) has a lower electronic state than the one whose values are given: by 0.12 eV in DD-r²SCAN (net spin 2 μB) and 0.14 eV in HISS (net spin 0 μB).", "In r²SCAN the level lies outside the gap, so one of the two charges would give up its carrier to a band."]}, "run_times": ["HSE06 relaxation and search for lower electronic states in our DFT code, 4 runs (180 atoms): 27 to 34 s each on one H100.", "HSE06 in our DFT code: both charges' relaxations, the points of both curves, and the searches for lower electronic states (180 atoms): 232 s on one H100.", "HSE06 relaxation of the perfect supercell, and band edges in the primitive cell, in our DFT code (180 atoms): 14 s on one H100.", "HSE06 electron–phonon couplings with the band edges in our DFT code (180 atoms): 100 s on one H100.", "DD-r²SCAN in our DFT code: both charges' relaxations, the points of both curves, and the searches for lower electronic states (180 atoms): 391 s on one H100.", "DD-r²SCAN relaxation of the perfect supercell, and band edges in the primitive cell, in our DFT code (180 atoms): 16 s on one H100.", "HISS in our DFT code: both charges' relaxations, the points of both curves, and the searches for lower electronic states (180 atoms): 331 s on one H100.", "HISS relaxation of the perfect supercell, and band edges in the primitive cell, in our DFT code (180 atoms): 27 s on one H100.", "r²SCAN in our DFT code: both charges' relaxations, the points of both curves, and the searches for lower electronic states (180 atoms): 1,281 s on 32 vCPUs (AMD EPYC 9755).", "r²SCAN relaxation of the perfect supercell, and band edges in the primitive cell, in our DFT code (180 atoms): 18 s on 32 vCPUs (AMD EPYC)."]}